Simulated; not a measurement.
{"defect": "F in place of O", "place": "8.6 Å from the electrode's outer plane at interface 1, in the amorphous HfO₂", "stack": "amorphous HfO₂ between Ti₃AlC(001) electrodes", "series": ["F in place of O, in a stack of amorphous HfO₂ between Ti₃AlC(001) electrodes, by its depth", "Impurities in place of O in the middle of the oxide, in a stack of amorphous HfO₂ between Ti₃AlC(001) electrodes, by the element", "F in place of O in the middle of the oxide, for amorphous HfO₂ between electrodes, by the electrode"], "model": "The clean cell has 285 atoms and an area of 139 Å², with sides of 11.8 and 11.8 Å. It repeats the electrode and the oxide with no vacuum, so it's a shorted capacitor with two interfaces, whose outer planes of metal are 18.5 Å apart. The electrode is 5 atomic planes of cubic antiperovskite Ti₃AlC(001), ending in its planes of Ti and Al, as a stand-in for TiAlC. It has r²SCAN's lattice. The oxide has its exact formula, with no further oxygen for the electrode. So thin a glass lies partly in layers along the electrodes. The learned potential PET-MAD melted the oxide and cooled it over 19 ps to its bulk's density, with springs that kept the electrode whole and the layers from mixing. r²SCAN took the lowest of 3 such stacks, tried 14 local disturbances on it (none of the last round lowered it by over 0.06 eV), and relaxed its atoms and period. It is one model, and a real interface has many structures. A barrier comes from a straight line through the oxide's inner potentials, extended towards the metal, though in a glass they can bend. ", "method": "Plane-wave PAW DFT, with waves that fade out about a cutoff of 510 eV and end at 561, a shifted 2×2×1 k-mesh and 0.2 eV of Gaussian smearing, extrapolated to none. The meta-GGA r²SCAN and the screened hybrid HSE06 each relaxed all the atoms, and the meta-GGA LAK is a single point on r²SCAN's structures. Each functional's last run had a search for lower electronic states, and a free spin unless a note says otherwise. A hybrid gives the oxide the widest gap of these, and is the least suited to the metal. The learned potential PET-MAD relaxed 13 starts at this site. r²SCAN relaxed 3 of the resulting forms, and then the lowest with its ions moved as for a higher and a lower charge. HSE06 began from r²SCAN's lowest, from any near rival of another charge, and with those moves if a level lay near the Fermi level. Before r²SCAN's lowest form was chosen, another learned potential relaxed 64 distortions of the best so far, and r²SCAN relaxed 3 of the new forms that it gave. The lattice is the clean stack's. Every formation energy includes r²SCAN's step to a 4×4×1 mesh, which is +0.00 eV. The oxide's band edges are its bulk's in the same functional, lined up by the potential at its inner atoms. A glass's lie in the tails of its bands. The cell is neutral, so any charge on the defect comes from the electrodes, whose Fermi level sets it. Every value is for this cell's 7.2 × 10¹³ defects per cm², with no correction to a lone defect. Inside the oxide that density favours smaller charges, lowers a positive defect's levels and raises a negative one's. No value has vibrations or temperature.", "known_errors": "Against 10 measured barriers for electrons, in stacks with stoichiometric interfaces, HSE06 was 1.34 eV off on average (42% of their size), mostly too low. That failed our check, as it did no better between like cases than predicting no change. Against 8 measured barriers for electrons, in stacks with oxidised interfaces, HSE06 was 0.80 eV off on average (25% of their size), mostly too low. That failed our check, as it did no better between like cases than predicting no change. A defect's shift of the barrier had the measured sign in 9 of 9 cases in HSE06, as a median over sites, though 7 of those medians were under 0.1 eV. No formation energy or size of a shift was checked. Where this model's barriers differ from a real gate's, a defect inside the oxide can take another charge there, and its energy differs by about its charge times that. In r²SCAN, doubling the cell's area (at one k-point) lowered the formation energies of charged defects inside the oxide by 0.07 to 0.21 eV in HfO₂ (four cases, averaging 3.5% of their mean size) and by 0.4 to 0.5 eV in SiO₂ (three, 23%). It moved two in amorphous Al₂O₃ by −0.1 and +0.7 eV, the second of which had rebuilt the small cell's glass, and two at an interface by up to 0.06 eV. A harder search, from other random starts, agreed within 0.02 eV in 22 of 23 sampled cases, and lowered one O vacancy in a glass by 1.4 eV (23%). Both used only PET-MAD. Further starts from another learned potential lowered 5 of 50 cases by over 0.1 eV, by a median of 0.4 eV (19%) and up to 4.8, and the method says whether this case had those. No search annealed, so a lower form can still be missed, above all in a glass.", "notes": ["In r²SCAN the bonding also changed over 5 Å from the defect (Hf130–O248), which is particular to this model, and the bands' shifts include that dipole.", "In r²SCAN the oxide's inner atoms hold a little charge at the Fermi level, in the tails of the electrode's states or in states of their own.", "With a free spin HSE06 makes a false magnet of this electrode (0.10 μB on its average atom), so its values here have no spin.", "In LAK the spins of far atoms differ from the clean stack's, which adds noise to that energy."], "conventions": "A formation energy exchanges atoms with F₂ molecules and O₂ molecules. Edges and peaks count from the Fermi level, and the near atoms' places from the defect, with z rising through the oxide from interface 1 to 2. The barrier runs from the Fermi level to the oxide's conduction edge, and HSE06's is for its own relaxed stack. The bands' shift fades towards a far electrode because the two are shorted. A peak is one in the density of Kohn–Sham states on the oxide's atoms near the defect, between −5 and +2.8 eV, and isn't a charge transition level. An orbital of both spins that lay wholly on those atoms would count as two states. The defect's charge state counts from the clean site, and is inferred from the count of electrons, the spin and the electrode's gain of Bader electrons, where those agree. Other charge states are given if they were found within 0.7 eV in r²SCAN, or 0.35 in HSE06. The electrode's gain is a tenth to four fifths of the charge, since the oxide's polarisation offsets part of it, and its outer layer can take part.", "the_site_in_the_clean_stack_in_r²SCAN": [{"atom": "O226", "bonds_angstrom": ["Hf 2.06", "Hf 2.15", "Hf 2.16"], "bader_charge": -1.34}], "formation_energy_eV": {"HSE06": 0.38, "LAK": 0.36, "r²SCAN": 0.39}, "inferred_charge_state": {"HSE06": "+1", "LAK": "not clear", "r²SCAN": "not clear"}, "electron_barrier_of_the_clean_interface_eV": {"HSE06": 1.23, "LAK": 0.94, "r²SCAN": 0.91}, "agreement_of_the_functionals": {"formation_energy": "the same sign in all, with a spread of 0.03 eV, or 8% of its mean size"}, "relaxed_structure": {"HSE06": {"bonds_angstrom": {"F286": {"Hf141": 2.15, "Hf216": 2.32, "Hf256": 2.43}}, "largest_move_of_a_host_atom_angstrom": {"within 5 Å": 0.21, "beyond": 0.12}, "near_atoms_angstrom": {"F286": [0.0, 0.0, 0.0], "Hf141": [-2.0, 0.48, 0.63], "Hf216": [-0.54, -2.14, -0.71], "Hf256": [0.39, 2.07, -1.2], "O282": [-1.04, 2.25, 0.28], "O189": [-2.2, -0.77, -0.97], "O128": [0.88, -1.55, -1.85], "O219": [1.44, 0.21, 2.36], "O127": [2.13, 1.0, -1.49], "O161": [-1.35, -2.09, 1.27], "O278": [-1.41, 0.95, 2.54], "O257": [-1.18, 1.59, -2.42], "O220": [1.18, -2.99, 0.64], "Hf274": [2.03, -1.65, 2.02], "Hf187": [0.33, 1.31, 3.47], "Hf116": [2.51, -0.92, -2.67], "O169": [-3.61, 1.35, -0.22]}}, "r²SCAN": {"bonds_angstrom": {"F286": {"Hf141": 2.15, "Hf216": 2.33, "Hf256": 2.4}}, "broken_bonds_angstrom": {"Hf130–O248": 2.95}, "largest_move_of_a_host_atom_angstrom": {"within 5 Å": 0.2, "beyond": 0.24}}}, "other_minima_without_the_electronic_search": {"r²SCAN": [{"eV_higher": 0.78, "bonded_to": "two Hf", "spin_in_the_oxide_muB": 1.0}, {"eV_higher": 0.88, "bonded_to": "three Hf"}]}, "electrons": {"HSE06": {"oxide_edges_nearest_the_defect_in_the_clean_stack_eV": {"valence": -4.46, "conduction": 1.09}, "those_edges_as_the_layer_of_defects_shifts_them_eV": {"valence": -4.64, "conduction": 0.92}, "peaks_that_it_adds_in_that_gap": "none found", "bader_electrons_gained_by_the_electrode": 0.12, "bader_charges": {"F286": -0.82, "Hf141": 2.75, "Hf216": 2.75, "Hf256": 2.75}, "their_changes_from_the_clean_stack": {"Hf141": 0.03, "Hf216": 0.0, "Hf256": -0.01}, "shift_of_the_oxide's_bands_eV_by_distance_from_that_interface": {"4 Å": -0.09, "6 Å": -0.15, "9 Å": -0.18, "12 Å": -0.13, "15 Å": -0.07}}, "LAK": {"oxide_edges_nearest_the_defect_in_the_clean_stack_eV": {"valence": -3.78, "conduction": 0.8}, "those_edges_as_the_layer_of_defects_shifts_them_eV": {"valence": -3.92, "conduction": 0.66}, "peaks_that_it_adds_in_that_gap": "none found", "bader_electrons_gained_by_the_electrode": 0.07, "bader_charges": {"F286": -0.82, "Hf141": 2.75, "Hf216": 2.76, "Hf256": 2.75}, "their_changes_from_the_clean_stack": {"Hf141": 0.02, "Hf216": 0.0, "Hf256": -0.01}, "spin_on_the_near_atoms_muB": 0.0, "shift_of_the_oxide's_bands_eV_by_distance_from_that_interface": {"4 Å": -0.07, "6 Å": -0.11, "9 Å": -0.14, "12 Å": -0.1, "15 Å": -0.05}}, "r²SCAN": {"oxide_edges_nearest_the_defect_in_the_clean_stack_eV": {"valence": -3.67, "conduction": 0.77}, "those_edges_as_the_layer_of_defects_shifts_them_eV": {"valence": -3.81, "conduction": 0.64}, "peaks_that_it_adds_in_that_gap": "none found", "bader_electrons_gained_by_the_electrode": 0.07, "bader_charges": {"F286": -0.81, "Hf141": 2.7, "Hf216": 2.71, "Hf256": 2.7}, "their_changes_from_the_clean_stack": {"Hf141": 0.02, "Hf216": 0.0, "Hf256": -0.01}, "spin_on_the_near_atoms_muB": 0.0, "shift_of_the_oxide's_bands_eV_by_distance_from_that_interface": {"4 Å": -0.07, "6 Å": -0.11, "9 Å": -0.14, "12 Å": -0.1, "15 Å": -0.05}}}, "run_times": ["search of the defect's forms with the learned potential PET-MAD (285 atoms): 243 s on 16 vCPUs (Intel Xeon).", "relaxation with r²SCAN (285 atoms): 162 s on 16 vCPUs (AMD EPYC).", "single point with r²SCAN, 3 runs (285 atoms): 2,310 to 11,178 s each on 32 vCPUs (AMD EPYC, Intel Xeon).", "relaxation with r²SCAN, 4 runs (285 atoms): 1,094 to 3,295 s each on 32 vCPUs (AMD EPYC, AMD EPYC 9755, Intel Xeon).", "relaxation with r²SCAN, 5 runs (285 atoms): 62 to 101 s each on one H100.", "relaxations with a learned potential, and not DFT (285 atoms): 19 s on one shared H100.", "single point with r²SCAN (285 atoms): 148 s on one H200.", "run in the DFT code that needed a larger machine (285 atoms): 3,103 s on 60 vCPUs (Intel Xeon).", "single point with r²SCAN (285 atoms): 109 s on one H100.", "single point with HSE06, 3 runs (285 atoms): 104 to 978 s each on one H200.", "relaxation with HSE06 (285 atoms): 56 s on one H200.", "relaxation with HSE06 (285 atoms): 2,160 s on 60 vCPUs (Intel Xeon).", "single point with HSE06 (285 atoms): 113 s on one H100.", "single point with LAK, 2 runs (285 atoms): 3,416 to 6,033 s each on 32 vCPUs (AMD EPYC, AMD EPYC 9755)."]}